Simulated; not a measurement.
{"formula": "Y2MgHfN", "space_group": "P4/mmm", "property": "orbital make-up of the electronic states", "method": {"name": "r²SCAN, with Löwdin's projections of the states", "program": "our DFT code", "known_error": "In our tests on 61 crystals, our DFT code and VASP agreed within 0.05 eV on a centre and 1 point on a share nine times in ten, but another choice of orbitals often changes a share by 10 to 60% of itself, and typically moves a centre by 0.1 eV, or by 0.3 for an early metal's d and 0.7 for a metal's p."}, "notes": ["Our DFT code projects the states on free atoms' orbitals, made orthogonal by Löwdin's method, and our own script averages over energy, so counts and shares are approximate.", "A shell's centre is the mean energy of the middle 80% of its filled states, over all its element's atoms, and its marks are the means around their 10% and 90% points. Its count includes its share of the bonds, so a formally empty shell has one too.", "What a shell has below the lowest energy that is counted, as in the 2s bands of N, O and F, is left out, so its count can be short.", "Energies are from the Fermi level, and states are counted down to −12 eV. A shell may have gaps between its marks, so its centre is a mean and needn't be a level. Weight in a distant band can pull a mark far out, and the centre too.", "Densities of states are of both spins, and are converged to about 5%, except beside narrow peaks and in dips. Those at the Fermi level are averaged over about 0.1 eV, so beside a steep edge they take in its tail.", "The rest of the states lies in shells that aren't named, such as most elements' outer s, or in no orbital, as between the atoms. Most metals' empty p shells aren't projected on, so their neighbours' counts and shares take in part of that weight.", "The d shell of Y is wide enough to take in part of the neighbours' states, so its weight in the filled states and at the Fermi level can be too high.", "These states are calculated without spin–orbit coupling, which would split Hf 5d."], "structure": {"cell": {"a": 4.922, "c": 4.39}, "sites": [["Y", "2e", 0, 0.5, 0.5], ["Mg", "1a", 0, 0, 0], ["Hf", "1c", 0.5, 0.5, 0], ["N", "1d", 0.5, 0.5, 0.5]], "relaxed_in": "r²SCAN", "starting_structure": "a calculated one from the Alexandria database"}, "values": {"filled_shells": {"Y 4d": {"electrons_per_atom": 2.2, "centre_eV": -1.59, "lower_mark_eV": -4.4, "upper_mark_eV": -0.2}, "Hf 5d": {"electrons_per_atom": 2.8, "centre_eV": -1.85, "lower_mark_eV": -4.7, "upper_mark_eV": -0.2}, "N 2p": {"electrons_per_atom": 4.1, "centre_eV": -4.24, "lower_mark_eV": -5.5, "upper_mark_eV": -3.1}}, "states_at_the_fermi_level_per_eV_per_atom": 0.78, "mean_states_per_eV_per_atom_in_ranges_from_the_fermi_level": {"−1.5 to 0 eV": 0.69, "−0.3 to 0 eV": 0.71, "0 to 0.3 eV": 0.84, "0 to 1.5 eV": 0.64}, "shares_at_the_fermi_level_percent": {"Y 4d": 49, "Hf 5d": 34, "N 2p": 2, "the rest": 14}, "states_at_the_fermi_level_per_eV_per_atom_of_its_element": {"Y 4d": 0.97, "Hf 5d": 1.35, "N 2p": 0.063}}, "ground_state": {"method": "r²SCAN", "program": "our DFT code", "energy_above_hull_meV_per_atom": 105, "magnetic_order": "none"}, "notes_on_the_results": {"notes": ["Within 1.5 eV of the Fermi level the density of states, per eV and atom and averaged over about 0.1 eV, is highest (1.31) at the upper end of that range. Within 1.5 eV of the Fermi level it is lowest (0.24) at +0.95 eV."]}, "run_times": {"this_property": ["Our DFT code, r²SCAN single point with density of states (5 atoms, 392 k-points, 2,940-point k-mesh for the density of states): 42 s on 4 vCPUs (Intel Xeon)."]}}